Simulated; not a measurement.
{"formula": "Ba5Sb2OSe", "space_group": "P4/mmm", "property": "effective masses", "method": {"name": "r²SCAN+rVV10 without spin–orbit coupling or phonons, as the bare bands' conductivity masses, averaged over each edge's carriers at 300 K", "program": "The DFT code and BoltzTraP2 26.3.1", "known_error": "In our tests against HSE06 with spin–orbit coupling, r²SCAN's mean masses were 8% off for the electrons of 12 semiconductors and 13% off for the holes of nine, which were mostly too light."}, "notes": ["A carrier's mass is the harmonic mean over directions.", "The distance to the next band is the least at one k-point, among the states within 0.1 eV of the edge.", "Spin–orbit coupling on its heavy atoms can change the masses markedly.", "The remaining notes are on the crystal's structure and ground state.", "Without spin–orbit coupling, a narrow gap in r²SCAN+rVV10 of a compound of Sb, Te, Hg or Tl can be too wide as well as too narrow.", "With spin–orbit coupling a gap in r²SCAN+rVV10 is usually too narrow, so it needn't be nearer the real one than the gap without."], "values": {"electron_mass_mₑ": 0.29, "electron_masses_by_direction_mₑ": {"in the ab plane": 0.22, "along c": 0.96}, "electron_density_of_states_mass_mₑ": 0.34, "effective_density_of_conduction_states_at_300_K_per_cm3": 4.9e+18, "conduction_bottom_at": "Γ", "distance_to_the_next_conduction_band_eV": 0.28, "hole_mass_mₑ": 0.36, "hole_masses_by_direction_mₑ": {"in the ab plane": 0.25, "along c": 4.2}, "hole_density_of_states_mass_mₑ": 0.88, "effective_density_of_valence_states_at_300_K_per_cm3": 2.1e+19, "valence_top_at": "Γ", "distance_to_the_next_valence_band_eV": 0.0}, "structure": {"cell": {"a": 5.152, "c": 12.444}, "sites": [["Ba", "1a", 0, 0, 0], ["Ba", "2e", 0, 0.5, 0.5], ["Ba", "2h", 0.5, 0.5, 0.2518], ["Sb", "2g", 0, 0, 0.2925], ["O", "1d", 0.5, 0.5, 0.5], ["Se", "1c", 0.5, 0.5, 0]], "relaxed_in": "r²SCAN+rVV10", "starting_structure": "a calculated one from the Alexandria database"}, "ground_state": {"method": "r²SCAN+rVV10", "program": "dft", "energy_above_hull_meV_per_atom": 51, "magnetic_order": "none"}, "notes_on_the_results": {"notes": ["Two bands meet at the valence top, to within 5 meV."]}, "run_times": {"this_property": ["r²SCAN+rVV10 single point with band energies (9 atoms, 72 k-points, bands at 30 k-points): 18 s on 4 vCPUs (AMD EPYC).", "r²SCAN+rVV10 single point with band energies, 5 runs (9 atoms, 72 k-points): from 8 s (bands at 68 k-points) to 28 s (bands at 320 k-points) on 16 vCPUs (AMD EPYC), summing to 84 s.", "BoltzTraP2, band interpolation and Boltzmann transport (9 atoms, 6 bands, 385 irreducible k-points): 9 s on 4 vCPUs (AMD EPYC).", "Together these used 24 vCPU-minutes."]}}